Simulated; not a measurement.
{"formula": "CaMg2Ru", "space_group": "Cmcm", "property": "relaxed structure and formation energy", "method": {"name": "r²SCAN", "program": "dft", "known_error": "On alloys and other crystals with few anions or none in our tests, it missed measured formation enthalpies by 0.05 eV per atom and volumes by 1.5% on average. Its competing phases and elements may have used any of our builds. Put on one zero, their energies agreed within 0.13 meV per atom in nine of ten, but about one magnetic run in fifty ended in another state."}, "notes": ["A learned potential took the relaxation's first steps, and DFT finished it. No distortion of lower symmetry was looked for, except any that an order of spins or orbitals brings, so the crystal may be unstable against one.", "The hull is built from a list of measured and predicted phases of these elements, in the same method. Most of those were relaxed by a learned potential and then loosely by DFT, which in a few left the potential's cell as it was.", "In our tests the cohesive energies of 22 transition metals missed by 0.4 eV per atom on average, and a compound carries its elements' errors in proportion.", "The states at the Fermi level are averaged over about 0.1 eV.", "The formation energy is relative to fcc Ca, hcp Mg and hcp Ru.", "Our list of phases has no other structure of this formula, so none was compared."], "structure": {"cell": {"a": 4.259, "b": 10.268, "c": 8.083}, "sites": [["Ca", "4c", 0, 0.0554, 0.25], ["Mg", "8f", 0, 0.3373, 0.0629], ["Ru", "4c", 0, 0.7647, 0.25]], "relaxed_in": "r²SCAN", "before_relaxation": {"source": "a calculated one from the Alexandria database", "space_group": "Cmcm", "cell": {"a": 4.27, "b": 10.266, "c": 8.166}, "sites": [["Ca", "4c", 0, 0.0549, 0.25], ["Mg", "8f", 0, 0.3381, 0.0622], ["Ru", "4c", 0, 0.7634, 0.25]]}}, "values": {"formation_energy_eV_per_atom": 0.024, "energy_above_hull_meV_per_atom": 135, "cohesive_energy_eV_per_atom": 2.93, "band_gap_eV": 0.0, "states_at_fermi_level_per_eV_per_atom": 0.44, "unenhanced_sommerfeld_coefficient_mJ_per_K2_per_mol_of_atoms": 1.04, "density_g_per_cm3": 3.57, "volume_Å3_per_atom": 22.09, "magnetic_order": "none", "dimensions_of_bonding": 3, "is_polar": false, "nearest_neighbours_Å": {"Mg–Ru": 2.72, "Ca–Ru": 2.98}, "neighbours": {"Ca": "3 Ru (1 at 2.98 and 2 at 3.03 Å) and 10 Mg (2 at 3.27, 4 at 3.44 and 4 at 3.48 Å)", "Mg": "3 Ru (2 at 2.72 and 1 at 2.74 Å), 4 Mg (2 at 2.96, 1 at 3.03 and 1 at 3.49 Å) and 5 Ca (1 at 3.27, 2 at 3.44 and 2 at 3.48 Å)", "Ru": "6 Mg (4 at 2.72 and 2 at 2.74 Å) and 3 Ca (1 at 2.98 and 2 at 3.03 Å)"}, "lowest_mixture_of_other_formulas": [{"formula": "Mg3Ru2", "space_group": "P4_132", "share_of_atoms": 0.625, "formation_energy_eV_per_atom": -0.138, "structure_is_from": "the Materials Project"}, {"formula": "CaMg2", "space_group": "P6_3/mmc", "share_of_atoms": 0.188, "formation_energy_eV_per_atom": -0.131, "structure_is_from": "the Materials Project"}, {"formula": "Ca", "share_of_atoms": 0.188}], "energy_above_that_mixture_meV_per_atom": 135}, "notes_on_the_results": {"notes": ["No lower state came from starting with parallel or opposed spins."]}, "run_times": {"relaxation_and_ground_state": ["The learned potential PET-MAD, first guess at the structure, which DFT may not use (8 atoms): 9 s on 4 vCPUs (AMD EPYC).", "r²SCAN single point, 7 runs (8 atoms): from 10 s (240 k-points, light settings) to 36 s (240 k-points, spin-polarised, light settings) on 4 vCPUs (Intel Xeon), summing to 2.2 min.", "r²SCAN single point, 4 runs (16 atoms, spin-polarised, light settings): from 11 s (120 k-points) to 21 s (150 k-points) on 16 vCPUs, summing to 59 s.", "r²SCAN relaxation, 2 runs (8 atoms): 13 s (240 k-points, 6 steps) and 13 s (540 k-points, 4 steps) on 16 vCPUs (Intel Xeon).", "r²SCAN single point with band energies (8 atoms, 240 k-points, bands at 242 k-points): 13 s on 16 vCPUs (Intel Xeon).", "Together these used 36 vCPU-minutes."]}}